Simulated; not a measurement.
{"formula": "K2CeSbSe4", "space_group": "P2/m", "property": "Mössbauer parameters", "of": {"nucleus": "121Sb"}, "method": {"name": "r²SCAN+rVV10", "program": "dft", "known_error": "In our tests its isomer shifts missed 16 measured ones by 0.5 mm/s on average, and its quadrupole couplings missed 83 measured ones of various elements, three of them Sb's, by 10% in the median."}, "notes": ["The parameters are for atoms at rest. Velocities are for the γ ray of 37.13 keV. The coupling is eQVzz, for the ground level's tabulated quadrupole moment Q of −543 mb (Stone, IAEA, INDC(NDS)-0833, 2021).", "The hyperfine field rests on the calculated magnetic order, leaves out its orbital and dipolar parts, and isn't given as a value. At Sb in Pd₂MnSb it was 15% too large (Phys. Rev. C 13, OSTI 7362589).", "The isomer shift is against InSb, from the density at the nucleus by a straight line that is fitted to the measured shifts of 16 sites. In our tests that line put InSb itself at +0.47 mm/s, and not at zero. How well it ranks similar crystals hasn't been tested.", "Spin–orbit coupling is left out, which can move the gradients at and beside Ce and Sb. In our tests it moved some heavy elements' by next to nothing, and Bi's in Bi₂Se₃ by over half.", "The gradients are those of the magnetic state, whose order, uneven filling of the orbitals or slight distortion can give a site a gradient or an asymmetry that the structure's symmetry forbids.", "Where the asymmetry is near 1, the signs and Vzz's axis say little.", "The remaining notes are on the crystal's structure and ground state.", "r²SCAN leaves the 4f electron of trivalent Ce at the Fermi level, which can make an insulator a metal. A partly filled 4f shell has several states in r²SCAN, and a calculation can end in one that is up to 0.1 eV per atom above the lowest.", "Beside the open 4f shell of trivalent Ce, Eu or Yb, the gap in r²SCAN+rVV10 usually opens at the 4f levels, and was 4 to 8 times too narrow in our tests on five oxides.", "With spin–orbit coupling a gap in r²SCAN+rVV10 is usually too narrow, so it needn't be nearer the real one than the gap without.", "r²SCAN+rVV10 can choose the wrong magnetic order, or give one to a crystal that really has none."], "caution": "The crystal's structure or ground state is in some doubt; see the notes after the results.", "structure": {"cell": {"a": 7.435, "b": 4.278, "c": 7.938, "beta": 108.02}, "sites": [["K", "1a", 0, 0, 0], ["K", "1e", 0.5, 0.5, 0], ["Ce", "1f", 0, 0.5, 0.5], ["Sb", "1g", 0.5, 0, 0.5], ["Se", "2m", 0.2448, 0, 0.7129], ["Se", "2n", 0.2694, 0.5, 0.2895]], "relaxed_in": "r²SCAN+rVV10", "starting_structure": "a calculated one from the Alexandria database"}, "values": {"sites": {"Sb": {"isomer_shift_mm_per_s": -8.27, "quadrupole_coupling_mm_per_s": 0.92, "Vzz_1e21_V_per_m2": -2.11, "asymmetry": 0.89, "Vzz_axis": "at 53° to its shortest bond (to Se)", "contact_hyperfine_field_T": null}}}, "ground_state": {"method": "r²SCAN+rVV10", "program": "dft", "energy_above_hull_meV_per_atom": 17, "magnetic_order": "antiferromagnetic", "kind_of_order_is_decided_in_this_method": false}, "notes_on_the_results": {"notes": ["At Sb the calculation gives a contact hyperfine field of zero.", "By Löwdin's projections, Sb's valence shell holds 1.95 s and 2.33 p electrons, of which the p orbital along the axis of Vzz holds 0.79 electrons, and the two across it 0.77 each on average. These counts move charge from anions to cations, so they compare only between sites with like neighbours, and to about 0.03 electron. In our tests an imbalance of under 0.2 electron followed the gradient poorly. In a few test crystals an s electron was worth about −19 mm/s of shift, and a p electron +1.", "The remaining notes are on the crystal's structure and ground state.", "The magnetic order is undecided, since the lowest states are too close to rank with confidence."]}, "run_times": {"this_property": ["r²SCAN+rVV10 single point with electric field gradients (16 atoms, 192 k-points, spin-polarised): 6.1 min on 16 vCPUs (Intel Xeon).", "r²SCAN+rVV10 single point (16 atoms, 192 k-points, spin-polarised): 5.5 min on 16 vCPUs (Intel Xeon).", "Together these used 3.1 vCPU-hours."]}}